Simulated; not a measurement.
{"material": "amorphous Ti₀.₈La₀.₂O₁.₉ on monolayer MoS₂", "family": "amorphous insulators on monolayer channels", "design": {"channel": "MoS2", "host": "Ti", "guest": "La", "share": 0.2, "nitrogen": 0}, "what": "one periodic stack of amorphous Ti₀.₈La₀.₂O₁.₉ and monolayer MoS₂, with two interfaces", "formula": "La8Mo12Ti32H8O80S24", "method": "A stack is periodic, with one perfect trigonal prismatic sheet of 12 formula units between the two faces of a film of the insulator. The film was melted and quenched alone by the learned potential PET-MAD, with every mass set to 25 u, and four hydrogens on each face, which extra anions balance (two H₂O in an oxide). Restraints kept it within 21 Å, the anions apart, and each hydrogen on an anion near its face. That potential, with D3's dispersion, laid the sheet on the film and set the stack's height. Then r²SCAN+rVV10 relaxed its atoms for up to about eight steps at Γ, and r²SCAN at one other k-point lined up the sheet and the film's middle by the potentials at their atoms. The insulator's edges are medians over 6 cells of the glass alone, which PET-MAD quenched and r²SCAN relaxed. They are from PBE0 with 1/ε∞ of exact exchange, in one snapshot of PET-MAD's zero-point and 300 K vibrations. The sheet is cut from the 2H crystal, as r²SCAN+rVV10 relaxes that. Its edges are the free sheet's in HSE06, each moved as spin–orbit coupling moves r²SCAN's. The code is our DFT code, but for the crystal, the spin–orbit shifts and the glass's ε∞, which are VASP's.", "check_against_measurements": {"summary": "This method failed its check, against 20 barriers for holes by photoemission on MoS₂ and WS₂ of one or more layers. A change of insulator was 1.31 eV off (root mean square), where 0.5 was allowed and predicting no change gives 1.28. The values were 1.0 eV off, and the worst, one each of TiO₂ and ZnO, 2.5 eV. Three changes of channel on silica were 0.95 eV off, against 0.57. Six conduction edges by internal photoemission were from 0.4 eV too low to 1.4 eV too high. These figures are from before hydrogen was tethered to the anions in the melt. The channel's gap, which the barrier for electrons subtracts, is unchecked, as are the density, the permittivity and the bonds.", "properties": {}}, "caveats": ["The barriers rest on the dipoles of the film's faces, which the potential and the assumed amount of hydrogen set, and the standard errors leave that out. The potential feels no long-range field, and nothing keeps a film unpolarised. So a stack's barriers are for the film's middle, between faces whose own can differ by 2 eV. An insulator that is grown on a sheet may meet it quite differently, and its screening of the sheet's gap isn't included.", "A stack has a gap if r²SCAN gives it over 0.3 eV at its one k-point. The others are averaged in, and the mean is unsound if they are the majority.", "By our own rule, a cell is partly crystallised if its cations' strongest Bragg peak is over half a perfect crystal's. Glassy ones have 0.15 to 0.4 of it, and some lie between.", "The hybrid's gaps of these glasses can miss those of real films by about 2 eV either way. Silica's is 9.9 eV against a measured 8.9 (Afanas'ev and Stesmans, 2000).", "The quick quench leaves defects in some films, such as molecules of water, or silicon with under four anions."], "against_photoemission": "This very pair wasn't compared. In the check's TiO₂ on monolayer MoS₂, the barrier for holes is within 0.1 eV of one group's measured value. In the check's TiO₂ on multilayer MoS₂, the barrier for holes is 2.49 eV above one group's measured value. Those two groups' measurements conflict by about 2.5 eV, once the calculated change with thickness is allowed for. This design may miss by another amount.", "this_stack": {"electron_barrier_ev": 1.265, "hole_barrier_ev": 1.478, "r2scan_gap_at_one_k_point_ev": 2.106}, "mean_of_all_stacks": {"electron_barrier_ev": 1.113, "hole_barrier_ev": 1.63, "percent_with_a_gap": 100.0}, "partly_crystallised": false, "strongest_bragg_peak_of_the_cations": 0.298, "closest_pair_across_without_hydrogen": {"atoms": "S–O", "angstrom": 2.81}, "hydrogens_on_no_anion": 0, "oxygens_with_two_or_more_hydrogens": 0, "quench_ps": 15.6, "structure_from_learned_potential": {"lattice_angstrom": [[11.0, 0.0, 0.0], [-5.5, 9.526, 0.0], [0.0, 0.0, 24.893]], "sites_fractional": [["Mo", 0.1607, 0.6559, 0.0516], ["S", 0.8275, 0.3219, 0.9892], ["S", 0.8265, 0.3213, 0.1141], ["Mo", 0.3285, 0.9881, 0.0513], ["S", 0.9938, 0.655, 0.9893], ["S", 0.9941, 0.6555, 0.1142], ["Mo", 0.1621, 0.1554, 0.052], ["S", 0.8241, 0.8186, 0.9903], ["S", 0.8271, 0.8218, 0.1142], ["Mo", 0.3275, 0.4896, 0.0523], ["S", 0.9961, 0.1561, 0.99], ["S", 0.9942, 0.1554, 0.1141], ["Mo", 0.4937, 0.8218, 0.0515], ["S", 0.1608, 0.489, 0.9895], ["S", 0.1596, 0.4896, 0.1142], ["Mo", 0.4946, 0.3209, 0.0514], ["S", 0.1619, 0.9892, 0.9894], ["S", 0.1619, 0.9884, 0.114], ["Mo", 0.6591, 0.6531, 0.0523], ["S", 0.3276, 0.3243, 0.9902], ["S", 0.3283, 0.3213, 0.1141], ["Mo", 0.8264, 0.9879, 0.0517], ["S", 0.494, 0.6546, 0.9893], ["S", 0.4943, 0.6572, 0.1143], ["Mo", 0.6606, 0.1548, 0.0514], ["S", 0.3274, 0.8212, 0.989], ["S", 0.3277, 0.8224, 0.1138], ["Mo", 0.8276, 0.488, 0.0517], ["S", 0.4946, 0.1547, 0.9887], ["S", 0.4942, 0.1544, 0.1138], ["Mo", 0.9941, 0.8211, 0.0518], ["S", 0.6611, 0.488, 0.9894], ["S", 0.6606, 0.4869, 0.1142], ["Mo", 0.9936, 0.3225, 0.0519], ["S", 0.6605, 0.9883, 0.989], ["S", 0.6604, 0.9886, 0.1139], ["Ti", 0.1922, 0.6419, 0.7098], ["O", 0.7161, 0.4935, 0.4863], ["Ti", 0.1997, 0.099, 0.6215], ["Ti", 0.9951, 0.3273, 0.7324], ["O", 0.1248, 0.9988, 0.7874], ["O", 0.0215, 0.5055, 0.7533], ["O", 0.0604, 0.6944, 0.3544], ["O", 0.8907, 0.769, 0.7377], ["O", 0.8151, 0.1919, 0.5894], ["Ti", 0.6758, 0.3237, 0.461], ["La", 0.5704, 0.5119, 0.5696], ["O", 0.7689, 0.4831, 0.7325], ["O", 0.1226, 0.0545, 0.6861], ["O", 0.3029, 0.127, 0.5429], ["O", 0.9527, 0.9385, 0.8835], ["Ti", 0.6052, 0.1784, 0.7707], ["O", 0.7737, 0.6245, 0.364], ["Ti", 0.9831, 0.7007, 0.6111], ["O", 0.2927, 0.2973, 0.6278], ["O", 0.7449, 0.9542, 0.5643], ["O", 0.9768, 0.586, 0.554], ["Ti", 0.8526, 0.2741, 0.3704], ["Ti", 0.7691, 0.9444, 0.3547], ["Ti", 0.8807, 0.0735, 0.6226], ["Ti", 0.2468, 0.9322, 0.7918], ["O", 0.8391, 0.4389, 0.6362], ["O", 0.3296, 0.4626, 0.2173], ["Ti", 0.7338, 0.1054, 0.522], ["O", 0.0576, 0.6783, 0.6709], ["O", 0.6291, 0.8603, 0.8239], ["O", 0.0191, 0.3011, 0.4015], ["O", 0.0922, 0.8874, 0.5884], ["La", 0.0079, 0.8697, 0.4046], ["O", 0.3137, 0.9253, 0.859], ["O", 0.6029, 0.2069, 0.6963], ["La", 0.5722, 0.5692, 0.4279], ["O", 0.9448, 0.8912, 0.4982], ["O", 0.6782, 0.1844, 0.4074], ["O", 0.5855, 0.3016, 0.8066], ["O", 0.809, 0.6763, 0.6207], ["O", 0.5764, 0.9272, 0.4885], ["O", 0.3483, 0.6635, 0.755], ["O", 0.36, 0.3551, 0.7937], ["Ti", 0.5406, 0.9917, 0.4247], ["O", 0.7731, 0.8443, 0.4166], ["O", 0.8379, 0.9181, 0.6713], ["O", 0.5745, 0.2991, 0.5958], ["O", 0.3172, 0.8942, 0.5354], ["O", 0.5387, 0.015, 0.6074], ["Ti", 0.4655, 0.124, 0.5726], ["O", 0.5981, 0.072, 0.8352], ["O", 0.5785, 0.4876, 0.6694], ["La", 0.2761, 0.6897, 0.372], ["O", 0.5851, 0.8984, 0.3747], ["O", 0.8015, 0.2144, 0.7739], ["O", 0.1685, 0.4732, 0.6881], ["La", 0.7647, 0.7322, 0.8359], ["O", 0.1532, 0.3128, 0.5084], ["Ti", 0.9053, 0.3866, 0.5797], ["O", 0.0599, 0.7448, 0.471], ["O", 0.8296, 0.5913, 0.2717], ["O", 0.8771, 0.3923, 0.3158], ["O", 0.3373, 0.797, 0.6654], ["Ti", 0.4778, 0.361, 0.8453], ["Ti", 0.7075, 0.716, 0.6736], ["O", 0.6304, 0.7053, 0.5088], ["O", 0.1561, 0.7632, 0.7632], ["Ti", 0.6833, 0.6367, 0.2929], ["O", 0.9308, 0.1945, 0.6795], ["O", 0.3492, 0.5606, 0.4288], ["Ti", 0.1768, 0.9168, 0.517], ["O", 0.0475, 0.1288, 0.5922], ["Ti", 0.7859, 0.8875, 0.4946], ["O", 0.5808, 0.7153, 0.6327], ["La", 0.4621, 0.7835, 0.565], ["O", 0.35, 0.0632, 0.6392], ["O", 0.3547, 0.5354, 0.5739], ["O", 0.5017, 0.281, 0.4285], ["O", 0.6166, 0.5989, 0.225], ["O", 0.8411, 0.0868, 0.4757], ["O", 0.341, 0.2299, 0.8856], ["O", 0.8413, 0.3394, 0.5067], ["O", 0.8838, 0.0047, 0.7828], ["O", 0.1884, 0.436, 0.3302], ["O", 0.3816, 0.6698, 0.2923], ["O", 0.4059, 0.0318, 0.7526], ["Ti", 0.5325, 0.7964, 0.7601], ["O", 0.9047, 0.6335, 0.8262], ["Ti", 0.6769, 0.3887, 0.6728], ["Ti", 0.9391, 0.6204, 0.7597], ["O", 0.8778, 0.1341, 0.876], ["O", 0.115, 0.5367, 0.4599], ["Ti", 0.889, 0.5533, 0.3434], ["O", 0.4228, 0.3922, 0.4988], ["O", 0.5793, 0.1577, 0.5063], ["O", 0.0762, 0.4189, 0.5926], ["O", 0.5829, 0.9537, 0.7226], ["O", 0.8554, 0.451, 0.4133], ["O", 0.2388, 0.2745, 0.4126], ["O", 0.8162, 0.1224, 0.3314], ["O", 0.9919, 0.0429, 0.3554], ["Ti", 0.9722, 0.9565, 0.731], ["Ti", 0.4533, 0.9838, 0.6744], ["Ti", 0.1244, 0.2326, 0.3519], ["O", 0.6079, 0.6859, 0.7419], ["O", 0.7359, 0.8216, 0.301], ["Ti", 0.3374, 0.2261, 0.4643], ["Ti", 0.2031, 0.3653, 0.5783], ["O", 0.2102, 0.027, 0.4537], ["O", 0.3628, 0.9088, 0.4101], ["La", 0.3635, 0.4505, 0.7153], ["Ti", 0.179, 0.4068, 0.4475], ["Ti", 0.7663, 0.0597, 0.8164], ["O", 0.1011, 0.2918, 0.7723], ["Ti", 0.9683, 0.5559, 0.4775], ["O", 0.583, 0.537, 0.8694], ["O", 0.2552, 0.2634, 0.3024], ["La", 0.1325, 0.1719, 0.8454], ["O", 0.5129, 0.528, 0.3271], ["Ti", 0.3359, 0.4595, 0.2913], ["H", 0.8263, 0.5476, 0.238], ["H", 0.3023, 0.5236, 0.2001], ["H", 0.5212, 0.5499, 0.2107], ["H", 0.4759, 0.7401, 0.2827], ["H", 0.8769, 0.0583, 0.8972], ["H", 0.266, 0.8576, 0.887], ["H", 0.9901, 0.911, 0.9132], ["H", 0.5077, 0.0048, 0.851]]}, "structure_after_r2scan": {"lattice_angstrom": [[11.0, 0.0, 0.0], [-5.5, 9.526, 0.0], [0.0, 0.0, 24.893]], "sites_fractional": [["Mo", 0.1336, 0.63, 0.0532], ["S", 0.8014, 0.2964, 0.9903], ["S", 0.7996, 0.2961, 0.1161], ["Mo", 0.3014, 0.9632, 0.0533], ["S", 0.9671, 0.6299, 0.9903], ["S", 0.9666, 0.6293, 0.116], ["Mo", 0.1344, 0.1301, 0.0546], ["S", 0.7988, 0.7943, 0.9906], ["S", 0.7999, 0.7955, 0.116], ["Mo", 0.3003, 0.4634, 0.0544], ["S", 0.9692, 0.1309, 0.992], ["S", 0.9661, 0.129, 0.1168], ["Mo", 0.4679, 0.7968, 0.0526], ["S", 0.1339, 0.4625, 0.991], ["S", 0.133, 0.4641, 0.1164], ["Mo", 0.4667, 0.2958, 0.0533], ["S", 0.1351, 0.9643, 0.9914], ["S", 0.1343, 0.962, 0.1165], ["Mo", 0.6333, 0.6285, 0.0532], ["S", 0.299, 0.2974, 0.9922], ["S", 0.3016, 0.2965, 0.117], ["Mo", 0.8004, 0.9625, 0.0532], ["S", 0.4663, 0.6281, 0.9904], ["S", 0.4687, 0.632, 0.1156], ["Mo", 0.634, 0.1298, 0.0529], ["S", 0.3004, 0.7964, 0.9902], ["S", 0.3014, 0.7964, 0.1157], ["Mo", 0.8004, 0.4626, 0.053], ["S", 0.4673, 0.1301, 0.9902], ["S", 0.4677, 0.1296, 0.1159], ["Mo", 0.9668, 0.796, 0.0534], ["S", 0.633, 0.4616, 0.9903], ["S", 0.6339, 0.462, 0.1157], ["Mo", 0.967, 0.2965, 0.0539], ["S", 0.6348, 0.9635, 0.9899], ["S", 0.6338, 0.963, 0.1157], ["Ti", 0.2067, 0.654, 0.7113], ["O", 0.7171, 0.4993, 0.4883], ["Ti", 0.2119, 0.1068, 0.6187], ["Ti", 0.0088, 0.34, 0.7282], ["O", 0.139, 0.0125, 0.7862], ["O", 0.0389, 0.5181, 0.7545], ["O", 0.0598, 0.701, 0.3556], ["O", 0.9072, 0.7787, 0.7376], ["O", 0.8344, 0.1988, 0.5873], ["Ti", 0.6812, 0.3305, 0.4622], ["La", 0.5802, 0.5208, 0.5704], ["O", 0.7856, 0.491, 0.7326], ["O", 0.1362, 0.0644, 0.684], ["O", 0.3145, 0.1249, 0.5426], ["O", 0.9614, 0.9534, 0.8843], ["Ti", 0.6227, 0.2017, 0.7711], ["O", 0.773, 0.6305, 0.3633], ["Ti", 0.9981, 0.7052, 0.6105], ["O", 0.3076, 0.3045, 0.6227], ["O", 0.7514, 0.9589, 0.5644], ["O", 0.9962, 0.5902, 0.5542], ["Ti", 0.8472, 0.2725, 0.367], ["Ti", 0.7627, 0.9434, 0.3531], ["Ti", 0.8973, 0.0796, 0.62], ["Ti", 0.2619, 0.947, 0.7913], ["O", 0.8648, 0.435, 0.6396], ["O", 0.3215, 0.4634, 0.22], ["Ti", 0.7436, 0.1136, 0.5221], ["O", 0.0752, 0.6894, 0.6702], ["O", 0.64, 0.8738, 0.8233], ["O", 0.006, 0.2891, 0.3986], ["O", 0.1019, 0.89, 0.5866], ["La", 0.0009, 0.8695, 0.4067], ["O", 0.3271, 0.9419, 0.8591], ["O", 0.6155, 0.2221, 0.6965], ["La", 0.5726, 0.5717, 0.4278], ["O", 0.9355, 0.8874, 0.4973], ["O", 0.6778, 0.1907, 0.4075], ["O", 0.5994, 0.3198, 0.8093], ["O", 0.8188, 0.6661, 0.6227], ["O", 0.5853, 0.9331, 0.4887], ["O", 0.3621, 0.6713, 0.7544], ["O", 0.3715, 0.3664, 0.7903], ["Ti", 0.5454, 0.998, 0.4261], ["O", 0.7662, 0.8452, 0.4155], ["O", 0.8529, 0.921, 0.6689], ["O", 0.5957, 0.3133, 0.5958], ["O", 0.3249, 0.8874, 0.5353], ["O", 0.5558, 0.0303, 0.6082], ["Ti", 0.4831, 0.1374, 0.5748], ["O", 0.612, 0.088, 0.8332], ["O", 0.5912, 0.4942, 0.6706], ["La", 0.286, 0.7066, 0.3731], ["O", 0.5773, 0.8979, 0.3748], ["O", 0.8145, 0.2288, 0.7717], ["O", 0.1788, 0.4863, 0.6867], ["La", 0.781, 0.7505, 0.8342], ["O", 0.1449, 0.3323, 0.5013], ["Ti", 0.9291, 0.3947, 0.5798], ["O", 0.0624, 0.7493, 0.4724], ["O", 0.8309, 0.5964, 0.2714], ["O", 0.8803, 0.3994, 0.3148], ["O", 0.3547, 0.812, 0.6665], ["Ti", 0.4887, 0.3818, 0.8438], ["Ti", 0.7225, 0.7205, 0.6743], ["O", 0.6268, 0.7074, 0.5087], ["O", 0.17, 0.7768, 0.7637], ["Ti", 0.6815, 0.6368, 0.2922], ["O", 0.9471, 0.1982, 0.6779], ["O", 0.3589, 0.5714, 0.4287], ["Ti", 0.1905, 0.9175, 0.5169], ["O", 0.0609, 0.13, 0.5872], ["Ti", 0.7805, 0.8894, 0.4938], ["O", 0.596, 0.7207, 0.6333], ["La", 0.4757, 0.7944, 0.5675], ["O", 0.365, 0.075, 0.6394], ["O", 0.3691, 0.5494, 0.5756], ["O", 0.5047, 0.293, 0.4323], ["O", 0.6079, 0.5929, 0.2253], ["O", 0.8465, 0.0926, 0.4749], ["O", 0.351, 0.2552, 0.8852], ["O", 0.85, 0.3506, 0.5068], ["O", 0.8937, 0.0128, 0.7803], ["O", 0.1988, 0.443, 0.3417], ["O", 0.3773, 0.6693, 0.2928], ["O", 0.4224, 0.0462, 0.7525], ["Ti", 0.5466, 0.8068, 0.7593], ["O", 0.9149, 0.6421, 0.8273], ["Ti", 0.6985, 0.4025, 0.6713], ["Ti", 0.9535, 0.6309, 0.7613], ["O", 0.8908, 0.147, 0.8726], ["O", 0.1149, 0.5457, 0.4485], ["Ti", 0.8898, 0.5586, 0.3436], ["O", 0.4013, 0.3814, 0.5069], ["O", 0.5883, 0.163, 0.5068], ["O", 0.0968, 0.417, 0.5921], ["O", 0.6001, 0.9654, 0.7223], ["O", 0.8516, 0.4562, 0.4132], ["O", 0.2384, 0.2723, 0.4119], ["O", 0.8026, 0.1185, 0.3282], ["O", 0.9837, 0.0407, 0.3544], ["Ti", 0.9858, 0.9669, 0.7291], ["Ti", 0.4686, 0.9971, 0.6759], ["Ti", 0.1204, 0.2288, 0.3525], ["O", 0.6263, 0.6995, 0.7421], ["O", 0.7268, 0.8193, 0.2998], ["Ti", 0.3351, 0.2249, 0.4656], ["Ti", 0.2279, 0.3751, 0.5689], ["O", 0.2084, 0.0298, 0.4546], ["O", 0.3665, 0.9194, 0.415], ["La", 0.3736, 0.458, 0.7107], ["Ti", 0.1809, 0.4164, 0.4387], ["Ti", 0.7779, 0.0726, 0.8132], ["O", 0.1113, 0.3015, 0.7687], ["Ti", 0.9725, 0.5589, 0.4763], ["O", 0.592, 0.5595, 0.8662], ["O", 0.2444, 0.2645, 0.2997], ["La", 0.1444, 0.1869, 0.8424], ["O", 0.5112, 0.524, 0.3271], ["Ti", 0.3342, 0.462, 0.2946], ["H", 0.8223, 0.5447, 0.239], ["H", 0.2941, 0.5266, 0.2047], ["H", 0.5113, 0.5425, 0.2121], ["H", 0.4679, 0.7387, 0.279], ["H", 0.8926, 0.0712, 0.8932], ["H", 0.285, 0.8713, 0.8867], ["H", 0.0006, 0.9285, 0.9142], ["H", 0.5213, 0.0203, 0.8488]]}, "definitions": "The barrier for holes is the channel's valence edge less the insulator's, and that for electrons is the insulator's conduction edge less the channel's. By our own rule, the glass's valence edge passes over one filled level for every 20 anions, which in oxides usually puts it 0.2 to 0.7 eV under the highest, and with nitrogen can put it further. Its conduction edge passes over up to as many empty levels that are spread over fewer than ten atoms.", "run_times": ["r²SCAN and HSE06 on the channel in our DFT code, 2 runs (3 to 12 atoms): 8 to 30 s each on 16 vCPUs (AMD EPYC, Intel Xeon).", "melt, quench and vibrations of the glass with PET-MAD, 6 runs (116 atoms): 938 to 2,749 s each on 4 vCPUs (AMD EPYC, Intel Xeon).", "r²SCAN relaxation of the glass in our DFT code, 6 runs (116 atoms): 180 to 1,814 s each on 16 vCPUs (AMD EPYC, Intel Xeon).", "levels of the glass in our DFT code, once with HSE06 and twice with dielectric-dependent PBE0, 6 runs (116 atoms): 400 to 1,444 s each on 16 vCPUs (AMD EPYC, Intel Xeon).", "melt and quench of the film with PET-MAD, 16 runs (128 atoms): 2,041 to 2,748 s each on 4 vCPUs (AMD EPYC).", "relaxation of the sheet on the film with PET-MAD and D3, 16 runs (164 atoms): 357 to 690 s each on 4 vCPUs (AMD EPYC).", "r²SCAN+rVV10 relaxation of the stack in our DFT code, 15 runs (164 atoms): 71 to 168 s each on 16 vCPUs (AMD EPYC, Intel Xeon).", "r²SCAN+rVV10 relaxation of the stack in our DFT code, with no result as it stopped with an error, 2 runs: 251 to 254 s each on 16 vCPUs (AMD EPYC)."]}